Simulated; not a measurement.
{"formula": "HfO2", "space_group": "P4_2/nmc", "property": "a dopant's or impurity's charge states, levels and formation energy", "of": {"defect": "interstitial Cu"}, "series": ["Guests between the atoms in HfO2 (P4_2/nmc)", "Cu between the atoms in different crystals"], "results": {"r²SCAN": {"method": {"name": "r²SCAN supercell at one k-point, searched from several starting structures in PBEsol, corrected for its size, and set against HSE06's band edges", "program": "VASP 6.6.1 for the supercells and the alignment of the band edges, and our DFT code for the host's permittivities, gap in HSE06 and competing phases, with our own scripts for the search, the relaxations and the size correction", "known_error": "As it's run here, against 10 measured levels of interstitials (all in Si or Ge), this method was 0.08 eV off on average, or 7% of the gap (18% at worst), where guessing mid-gap is 27% off. Any that it didn't find in the gap (2) count as at its edge. That passed our mark. The tests of the method as it's run here weren't blind: the calculation, and our rules for which values count, were refined after results on those cases had been seen, though nothing was fitted to them. Formation energies were checked only for 8 interstitial 3d metals in Si, and were 0.43 eV (16%) from measured ones on average, and mostly too low.", "formation_energies": "They are VASP's, and aren't shifted to our DFT code's, since no repeat in that code gave one. Only one of the host's elements is set by our DFT code's formation energy of the host. VASP's PAW files here are lighter, and on 247 binary compounds such files' formation energies differed from our DFT code's by 2% on average, but by up to 0.6 eV an ion in oxides."}, "values": {"stable_charges": null, "transition_levels": null, "formation_energy_with_fermi_level_at_valence_band_top_eV": null, "formation_energy_with_fermi_level_in_mid_gap_eV": null}}, "HSE06": {"method": {"name": "HSE06 supercell at one k-point, with the atoms relaxed from where r²SCAN left them after a search in PBEsol, and also from where the other hybrid did, and corrected for its size", "program": "Our DFT code, after the semilocal runs in VASP 6.6.1, with our own scripts for the search, the relaxations and the size correction", "known_error": "As it's run here, against 9 measured levels of interstitials (all in Si or Ge), this method was 0.13 eV off on average, or 12% of the gap (28% at worst), where guessing mid-gap is 26% off. Any that it didn't find in the gap (2) count as at its edge. That missed our pass mark, since it lacked over a fifth of the levels. It gave no value for 1 more. The tests of the method as it's run here weren't blind: the calculation, and our rules for which values count, were refined after results on those cases had been seen, though nothing was fitted to them."}, "values": {"stable_charges": null, "transition_levels": null}}, "DD-RSH-CAM": {"method": {"name": "DD-RSH-CAM supercell at one k-point, with the atoms relaxed from where r²SCAN left them after a search in PBEsol, and also from where the other hybrid did, and corrected for its size", "program": "Our DFT code, after the semilocal runs in VASP 6.6.1, with our own scripts for the search, the relaxations and the size correction", "known_error": "As it's run here, against 9 measured levels of interstitials (all in Si or Ge), this method was 0.23 eV off on average, or 20% of the gap (54% at worst), and mostly too high, where guessing mid-gap is 26% off. Any that it didn't find in the gap (2) count as at its edge. That missed our pass mark, since it lacked over a fifth of the levels. It gave no value for 1 more. The tests of the method as it's run here weren't blind: the calculation, and our rules for which values count, were refined after results on those cases had been seen, though nothing was fitted to them."}, "values": {"stable_charges": null, "transition_levels": null}}}, "explaining_quantities": {"about": "These are for the first supercell, and the charges that came out stable, except those whose energy is only an estimate. Each functional relaxes from the last one's structure, and stops once it's predicted to gain under 8 meV more (16 in r²SCAN, after its first step), so distances may be a few hundredths of an Å off its own minimum, or still the last one's. One k-point can split bonds that should be equal, by as much as 6% for a soft centre in a narrow gap, and so a splitting of that size doesn't show a real distortion. A guest's move off its site may be false too. Orbitals are Kohn–Sham ones at the supercell's one k-point, which misses the band edges, and count from that functional's own valence-band top with no correction for the cell's charge, so they aren't transition levels. The nearest atoms needn't all be bonded.", "host_band_edges_on_r²SCAN's_structure_with_the_mean_potentials_aligned": {"r²SCAN": {"valence_band_top_eV": 0.0, "conduction_band_bottom_eV": 5.25}, "HSE06": {"valence_band_top_eV": -0.68, "conduction_band_bottom_eV": 5.68}}, "r²SCAN": {"moments_and_shares": "within VASP's atomic spheres", "by_charge": {"+3": {"is_settled": false, "nearest_atoms_Å": {"O": [1.94, 1.94, 1.96, 1.97, 2.0, 2.02]}, "largest_move_of_a_host_atom_Å": 0.54, "the_cell's_moment_μB": 2, "moment_on_the_guest_μB": 0.85, "highest_filled_orbital": {"eV": 0.07, "percent_on_the_guest": 22}, "lowest_empty_orbital": {"eV": 1.34, "percent_on_the_guest": 49}}, "+2": {"is_settled": false, "nearest_atoms_Å": {"O": [1.94, 1.95, 1.95, 1.97, 2.32]}, "largest_move_of_a_host_atom_Å": 0.43, "the_cell's_moment_μB": 1, "moment_on_the_guest_μB": 0.56, "highest_filled_orbital": {"eV": 0.52, "percent_on_the_guest": 49}, "lowest_empty_orbital": {"eV": 1.98, "percent_on_the_guest": 60}}, "+1": {"is_settled": false, "no_atom_moved_in_this_functional": true, "nearest_atoms_Å": {"O": [2.09, 2.09, 2.09, 2.09, 2.42, 2.42, 2.42, 2.43]}, "largest_move_of_a_host_atom_Å": 0.15, "the_cell's_moment_μB": 0, "highest_filled_orbital": {"eV": 1.46, "percent_on_the_guest": 74}, "lowest_empty_orbital": {"eV": 5.44, "percent_on_the_guest": 5}}, "-1": {"is_settled": false, "nearest_atoms_Å": {"O": [2.03, 2.03, 2.16, 2.47]}, "largest_move_of_a_host_atom_Å": 0.56, "the_cell's_moment_μB": 0, "highest_filled_orbital": {"eV": 3.14, "percent_on_the_guest": 25}, "lowest_empty_orbital": {"eV": 5.27, "percent_on_the_guest": 7}}, "-2": {"is_settled": false, "nearest_atoms_Å": {"O": [2.02, 2.04, 2.15, 2.46]}, "largest_move_of_a_host_atom_Å": 0.52, "the_cell's_moment_μB": 1, "moment_on_the_guest_μB": 0.02, "highest_filled_orbital": {"eV": 4.24, "percent_on_the_guest": 4}, "lowest_empty_orbital": {"eV": 5.12, "percent_on_the_guest": 2}}}}, "HSE06": {"moments_and_shares": "Hirshfeld's and Voronoi's, in our DFT code", "by_charge": {"+3": {"is_settled": false, "nearest_atoms_Å": {"O": [1.92, 1.93, 1.94, 1.95, 1.97, 1.99]}, "largest_move_of_a_host_atom_Å": 0.55, "the_cell's_moment_μB": 2, "moment_on_the_guest_μB": 0.98, "highest_filled_orbital": {"eV": -0.06, "percent_on_the_guest": 1}, "lowest_empty_orbital": {"eV": 2.68, "percent_on_the_guest": 48}}, "+2": {"is_settled": false, "nearest_atoms_Å": {"O": [1.94, 1.94, 1.94, 1.95, 2.3]}, "largest_move_of_a_host_atom_Å": 0.44, "the_cell's_moment_μB": 1, "moment_on_the_guest_μB": 0.66, "highest_filled_orbital": {"eV": 0.14, "percent_on_the_guest": 22}, "lowest_empty_orbital": {"eV": 3.85, "percent_on_the_guest": 63}}, "+1": {"is_settled": false, "nearest_atoms_Å": {"O": [2.09, 2.1, 2.1, 2.1, 2.4, 2.4, 2.4, 2.41]}, "largest_move_of_a_host_atom_Å": 0.16, "the_cell's_moment_μB": 0, "highest_filled_orbital": {"eV": 1.0, "percent_on_the_guest": 58}, "lowest_empty_orbital": {"eV": 6.55, "percent_on_the_guest": 3}}, "-1": {"is_settled": false, "nearest_atoms_Å": {"O": [2.02, 2.03, 2.14, 2.46]}, "largest_move_of_a_host_atom_Å": 0.57, "the_cell's_moment_μB": 0, "highest_filled_orbital": {"eV": 3.74}, "lowest_empty_orbital": {"eV": 6.4, "percent_on_the_guest": 7}}, "-2": {"is_settled": false, "nearest_atoms_Å": {"O": [2.02, 2.04, 2.14, 2.45]}, "largest_move_of_a_host_atom_Å": 0.52, "the_cell's_moment_μB": 1, "moment_on_the_guest_μB": 0.03, "highest_filled_orbital": {"eV": 4.78, "percent_on_the_guest": 4}, "lowest_empty_orbital": {"eV": 6.26, "percent_on_the_guest": 2}}}}, "DD-RSH-CAM": {"moments_and_shares": "Hirshfeld's and Voronoi's, in our DFT code", "by_charge": {"+3": {"is_settled": false, "nearest_atoms_Å": {"O": [1.9, 1.91, 1.92, 1.92, 1.95, 1.96]}, "largest_move_of_a_host_atom_Å": 0.58, "the_cell's_moment_μB": 2, "moment_on_the_guest_μB": 1.23, "highest_filled_orbital": {"eV": -0.06, "percent_on_the_guest": 0}, "lowest_empty_orbital": {"eV": 4.77, "percent_on_the_guest": 58}}, "+2": {"is_settled": false, "nearest_atoms_Å": {"O": [1.93, 1.94, 1.94, 1.96, 2.28]}, "largest_move_of_a_host_atom_Å": 0.45, "the_cell's_moment_μB": 1, "moment_on_the_guest_μB": 0.81, "highest_filled_orbital": {"eV": -0.05, "percent_on_the_guest": 4}, "lowest_empty_orbital": {"eV": 7.06, "percent_on_the_guest": 60}}, "+1": {"is_settled": false, "nearest_atoms_Å": {"O": [2.1, 2.1, 2.1, 2.1, 2.4, 2.4, 2.4, 2.4]}, "largest_move_of_a_host_atom_Å": 0.16, "the_cell's_moment_μB": 0, "highest_filled_orbital": {"eV": 0.51, "percent_on_the_guest": 42}, "lowest_empty_orbital": {"eV": 7.58, "percent_on_the_guest": 3}}, "-1": {"is_settled": false, "nearest_atoms_Å": {"O": [2.06, 2.07, 2.19, 2.44, 2.48, 2.56], "Hf": [2.54]}, "largest_move_of_a_host_atom_Å": 0.78, "the_cell's_moment_μB": 0, "highest_filled_orbital": {"eV": 4.22}, "lowest_empty_orbital": {"eV": 7.49, "percent_on_the_guest": 5}}, "-2": {"is_settled": false, "nearest_atoms_Å": {"O": [2.03, 2.04, 2.15, 2.45]}, "largest_move_of_a_host_atom_Å": 0.53, "the_cell's_moment_μB": 1, "moment_on_the_guest_μB": 0.03, "highest_filled_orbital": {"eV": 5.12, "percent_on_the_guest": 3}, "lowest_empty_orbital": {"eV": 7.27, "percent_on_the_guest": 2}}}}}, "structure": {"host": {"relaxed_in": "r²SCAN", "relaxed_by": "our DFT code", "origin_choice": 2, "cell": {"a": 3.576, "c": 5.202}, "sites": [["Hf", "2a", 0.75, 0.25, 0.75], ["O", "4d", 0.25, 0.25, 0.0538]], "starting_structure": "a calculated one from the Materials Project"}, "defect_in_r²SCAN": {"supercell_vectors_Å": [[3.576, 7.153, -5.202], [3.576, 7.153, 5.202], [7.153, -3.576, -5.202]], "the_16_nearest_atoms_from_the_guest_by_charge_Å": {"+3, not settled": [["O", 1.9, 0.02, -0.36], ["O", -1.92, 0.0, -0.3], ["O", 0.03, 1.47, 1.29], ["O", 0.04, -1.48, 1.29], ["O", 0.02, -1.56, -1.26], ["O", -0.1, 1.58, -1.25], ["Hf", 0.04, 0.01, -2.59], ["Hf", -1.92, 1.88, 0.61], ["Hf", -1.95, -1.86, 0.67], ["Hf", 2.01, -1.83, 0.64], ["Hf", 2.01, 1.86, 0.67], ["O", -1.83, -0.06, 2.21], ["O", 1.91, 0.01, 2.18], ["Hf", 0.03, 0.0, 3.16], ["O", -1.85, -0.07, -3.15], ["O", 1.94, 0.05, -3.17]], "+2, not settled": [["O", 1.87, 0.13, -0.52], ["O", -1.91, 0.1, -0.39], ["O", 0.04, 1.55, 1.19], ["O", -0.01, -1.49, -1.28], ["O", 0.06, -1.8, 1.32], ["O", -0.13, 1.85, -1.38], ["Hf", 0.1, 0.18, -2.57], ["Hf", -1.91, -1.78, 0.55], ["Hf", 2.0, -1.73, 0.51], ["O", -1.75, -0.14, 2.13], ["O", 1.87, -0.06, 2.05], ["Hf", -1.84, 2.05, 0.37], ["Hf", 1.97, 2.0, 0.42], ["Hf", 0.06, 0.1, 3.06], ["O", -1.78, -0.02, -3.19], ["O", 1.97, 0.1, -3.27]], "+1, not settled": [["O", -1.87, 0.01, -0.91], ["O", 1.88, -0.01, -0.92], ["O", 0.01, 1.87, 0.93], ["O", -0.01, -1.88, 0.92], ["O", -0.01, -1.76, -1.66], ["O", 0.02, 1.76, -1.66], ["O", 1.75, -0.02, 1.67], ["O", -1.76, 0.01, 1.67], ["Hf", 1.89, -1.88, 0.02], ["Hf", -1.89, 1.88, 0.03], ["Hf", 1.88, 1.89, -0.02], ["Hf", -1.88, -1.89, -0.02], ["Hf", 0.0, 0.0, -2.75], ["Hf", 0.0, 0.0, 2.76], ["O", -1.83, -0.04, -3.59], ["O", 1.84, 0.04, -3.6]], "-1, not settled": [["O", -1.88, 0.18, -0.72], ["O", 0.11, -1.74, 1.02], ["O", 0.43, -1.4, -1.58], ["O", -1.63, 0.16, 1.84], ["Hf", 2.01, -1.55, 0.13], ["Hf", -1.92, -1.63, 0.3], ["Hf", -1.51, 2.05, 0.1], ["O", 2.4, 0.28, -0.86], ["O", 0.2, 2.1, -1.54], ["Hf", 1.81, 1.92, 0.17], ["Hf", 0.32, 0.34, -2.67], ["O", 1.99, 0.4, 1.8], ["Hf", 0.18, 0.25, 2.81], ["O", 0.15, 2.64, 1.13], ["O", -1.59, 0.49, -3.3], ["O", -1.58, -3.23, -0.89]], "-2, not settled": [["O", 0.19, -1.71, 1.06], ["O", -1.92, 0.23, -0.67], ["O", 0.51, -1.37, -1.58], ["O", -1.54, 0.34, 1.89], ["Hf", -1.44, 2.08, 0.1], ["Hf", 2.05, -1.49, 0.13], ["Hf", -1.92, -1.68, 0.29], ["O", 2.44, 0.33, -0.91], ["O", 0.29, 2.18, -1.52], ["Hf", 0.42, 0.39, -2.62], ["Hf", 1.88, 1.96, 0.16], ["O", 2.05, 0.43, 1.78], ["Hf", 0.26, 0.3, 2.82], ["O", 0.24, 2.64, 1.15], ["O", -1.5, 0.59, -3.24], ["O", -1.39, -3.21, -0.95]]}}}, "notes": {"on all the methods": ["Charges from +3 to −3 were calculated, in a supercell of 60 atoms whose images lie 9.5 Å apart. There, at one mean-value k-point, away from Γ, VASP relaxed 17 defect structures with PBEsol, and then, with r²SCAN, the best at each charge that the defect held. A relaxation stops, often at its first step in the second functional, once it is predicted to gain under 4 meV more in the first or 8 meV in the second (16 after its first step), and that gain is counted. One that runs out of steps may have up to 50 meV left. The size correction (after Kumagai and Oba) uses a static permittivity of 17 to 175 by axis.", "No charge more positive than +3 was calculated, though it may reach one, so a level may be missing, and the formation energy too high.", "Only its likeliest places were calculated, so a lower one may have been missed.", "A guest that takes a host atom's site, and leaves that atom between the others, can count as this defect too, but the search often misses such forms. The values aren't compared with those of the two as separate defects, which may cost less.", "Only the nearest neighbours are listed, so longer bonds may be left out.", "Every value leaves out spin–orbit coupling, which in r²SCAN hardly changes the host's gap.", "The host was relaxed with its symmetry kept. On a coarser k-mesh that both codes took, VASP's gap with the supercell's PAW files differs from our DFT code's in HSE06 by −0.059 eV (−0.9%), and in DD-RSH-CAM by −0.156 eV (−2.1%). The conduction-band bottom is set by our DFT code's gap, so depths below it from VASP's cells would change by as much against VASP's own.", "DD-RSH-CAM's share of exact exchange comes from the electronic permittivity in r²SCAN, and wasn't made self-consistent. Fitted to the screening in the random-phase approximation on r²SCAN's bands, its inverse range is 1.53 Å⁻¹.", "The search can miss a lower structure. In the quickest 59 settled defects of a random sample, twelve further random starting structures at each charge that they held lowered the least energy at some Fermi level by over 0.1 eV in 8, in r²SCAN's first supercell, and by up to 1.3 eV (26% of that gap). This record's search had no such random structures.", "To scale any error here, 0.1 eV is 1.6% of this crystal's gap in HSE06. The tests and other runs of ours that the methods' notes cite mostly used earlier builds of the programs."], "on r²SCAN": ["The band edges are HSE06's, by our DFT code, 6.4 eV apart, with the top placed by VASP. Aligned by the mean electrostatic potential, HSE06's valence-band top lies 0.68 eV below r²SCAN's, and its conduction-band bottom 0.43 eV above r²SCAN's, whose gap is 5.25 eV with the supercell's settings. Unless it is said below, a deep level stays put while those edges move, so its depth changes by that edge's shift.", "The defect's levels aren't settled, since at a charge of −3 a rearrangement reached the far half of the cell. Started from the same rearrangement, the perfect supercell gains nothing that matters in PBEsol, so the rearrangement is the defect's own, and reaches too far for this cell.", "The study goes on without counting those runs of the defect, so none of the numbers below is settled. That leaves no calculated state at a charge of −3, though one there may be stable. It may lie far lower, so any formation energy below may be far too high, and any charge beyond those that were calculated is a guess.", "At a charge of +1, it has 8 O at 2.09 to 2.43 Å. At a charge of +2, with one unpaired electron and 54% of the atoms' spin on one Cu, it has 6 O at 1.94 to 2.32 Å. At a charge of +3, with two unpaired electrons and 43% of the atoms' spin on one Cu, it has 6 O at 1.94 to 2.02 Å. At a charge of −1, it has 4 O at 2.03 to 2.47 Å. At a charge of −2, with one unpaired electron and 50% of the atoms' spin on one Hf, it has 4 O at 2.02 to 2.46 Å.", "Where the energy is below zero, the defect would form until it had moved the Fermi level.", "At a charge of +2 the defect can capture an electron from the conduction-band bottom, which frees 4.15 eV. Its luminescence isn't settled, since its levels aren't, so these numbers are only for information. The atoms then move, by 7.5 amu^½ Å in mass-weighted distance, and give 1.53 eV to phonons, so the emission peaks at 2.63 eV. Of that relaxation, 0.44 eV is the correction for the cell's size, mostly for the ions' polarisation beyond it. The motion and its forces are only those within the cell. By the forces that set off that motion, the phonons' mean energy is 54 meV, and so the Huang–Rhys factor is 28. That makes the band 0.68 eV wide at half its height in the cold, and 0.77 eV at 300 K. The two states' parabolas cross 1.1 eV up, which is the classical barrier to capture without light. Any error in HSE06's gap passes into these energies.", "At a charge of −3 at least one starting structure didn't settle, or moved atoms too far out for this cell, and is left out. Where Cu has a partly filled d or f shell, its levels are less sure, since r²SCAN misplaces such a shell. The spin isn't settled, since with no unpaired electrons the charge of +3 lies only about 0.13 eV higher than with two.", "These further numbers aren't settled. A state at a charge of −3 isn't counted, since a rearrangement reached the far half of the cell. If it is counted, then by r²SCAN's own states, at +3, +2, +1, 0, −1, −2 and −3, (−1/−3) lies 0.99 eV below the conduction-band bottom.", "The chemical potentials rest on energies at 0 K in r²SCAN, by our DFT code, of the elements, the host and any competing phases, each relaxed within its symmetry and searched for lower magnetic states in small cells. Those phases were picked from lists of known and predicted crystals by earlier calculations and learned potentials' estimates, so one may have been missed. Unmeasured cells that seem to be only the host with a little of the guest weren't counted."], "on HSE06": ["The defect's levels aren't settled, since at a charge of −3 a rearrangement reached the far half of the cell. Started from the same rearrangement, the perfect supercell gains nothing that matters in PBEsol, so the rearrangement is the defect's own, and reaches too far for this cell. The study goes on without counting those runs of the defect, so none of the numbers below is settled. That leaves no calculated state at a charge of −3, though one there may be stable. It may lie far lower, so any formation energy below may be far too high, and any charge beyond those that were calculated is a guess.", "Our DFT code then relaxed the perfect cell and nine of the defect's structures in HSE06, on the same lattice. The perfect cell's atoms moved by up to 0.02 Å, which gained 0.04 eV, and the defect's structures were given the same moves beforehand. The valence-band top and the gap of 6.33 eV are HSE06's by our DFT code for the crystal's own cell, whose atoms were relaxed likewise, but on a k-mesh and with its symmetry kept. That narrowed the gap by 0.03 eV.", "At each structure's end our DFT code searched for a lower electronic state, with the net spin free. The atoms were held in that search, so it can miss a state that is lower only once they have moved. For the states that count it found none more than 0.03 eV lower.", "At a charge of −1 the defect was also relaxed from the structure and spin that it has in DD-RSH-CAM, which gave no clearly lower state that it holds tightly.", "It takes more than one electron at once (negative U), and there the charge 0 lies 0.51 eV higher. (−1/−2) lies 5.80 eV above the valence-band top and 0.53 eV below the conduction-band bottom.", "At a charge of +1, it has 8 O at 2.09 to 2.41 Å. At a charge of +2, with one unpaired electron and 64% of the atoms' spin on one Cu, it has 6 O at 1.94 to 2.30 Å. At a charge of +3, with two unpaired electrons and 48% of the atoms' spin on one Cu, it has 6 O at 1.92 to 1.99 Å. At a charge of −1, it has 4 O at 2.02 to 2.46 Å. At a charge of −2, with one unpaired electron and 41% of the atoms' spin on one Hf, it has 4 O at 2.02 to 2.45 Å.", "The defect's own relaxation in HSE06 gained 0.04 eV at +3, 0.02 eV at +2, 0.01 eV at +1, 0.01 eV at 0, 0.03 eV at −1 and 0.04 eV at −2.", "At a charge of +2 the defect can capture an electron from the conduction-band bottom, which frees 4.11 eV. Its luminescence isn't settled, since its levels aren't, so these numbers are only for information. The atoms then move, by 7.6 amu^½ Å in mass-weighted distance, and give 1.74 eV to phonons, so the emission peaks at 2.37 eV. Of that relaxation, 0.48 eV is the correction for the cell's size, mostly for the ions' polarisation beyond it. The motion and its forces are only those within the cell. By the forces that set off that motion, the phonons' mean energy is 57 meV, and so the Huang–Rhys factor is 31. That makes the band 0.74 eV wide at half its height in the cold, and 0.83 eV at 300 K. The two states' parabolas cross 0.81 eV up, which is the classical barrier to capture without light. Any error in HSE06's gap passes into these energies.", "At a charge of −3 at least one starting structure didn't settle, or moved atoms too far out for this cell, and is left out. Where Cu has a partly filled d or f shell, its levels are less sure, since its starting structures and spins come from semilocal functionals, and a hybrid too can misplace such a shell.", "These further numbers aren't settled. A state at a charge of −3 isn't counted, since a rearrangement reached the far half of the cell before the hybrid's own relaxation. If it is counted, then by HSE06's own states, at +3, +2, +1, 0, −1, −2 and −3, (−1/−3) lies 0.87 eV below the conduction-band bottom."], "on DD-RSH-CAM": ["The defect's levels aren't settled, since at a charge of −3 a rearrangement reached the far half of the cell. Started from the same rearrangement, the perfect supercell gains nothing that matters in PBEsol, so the rearrangement is the defect's own, and reaches too far for this cell. The study goes on without counting those runs of the defect, so none of the numbers below is settled. That leaves no calculated state at a charge of −3, though one there may be stable. It may lie far lower, so any formation energy below may be far too high, and any charge beyond those that were calculated is a guess.", "Our DFT code then relaxed the perfect cell and nine of the defect's structures in DD-RSH-CAM, on the same lattice. The perfect cell's atoms moved by up to 0.02 Å, which gained 0.02 eV, and the defect's structures were given the same moves beforehand. The valence-band top and the gap of 7.35 eV are DD-RSH-CAM's by our DFT code for the crystal's own cell, whose atoms were relaxed likewise, but on a k-mesh and with its symmetry kept. That narrowed the gap by 0.01 eV. DD-RSH-CAM's share of exact exchange falls from 100% at short range to 21% at long range, which is the inverse of the crystal's electronic permittivity, and is half way between at 0.3 Å. Where a band edge is made of d levels whose shell isn't full, DD-RSH-CAM's gap can be far too wide: by 1 to 3 eV in the monoxides from MnO to NiO (Liu et al., 2020, J. Phys.: Condens. Matter 32, 015502). In our tests it is 0.7 eV too wide in TiO₂, whose shell is empty, and in LiCoO₂, whose cobalt has no moment, it is 6.5 eV where HSE06 gives 4.2.", "At each structure's end our DFT code searched for a lower electronic state, with the net spin free. The atoms were held in that search, so it can miss a state that is lower only once they have moved. For the states that count it found none more than 0.03 eV lower.", "At a charge of −1 the defect was also relaxed from the structure and spin that it has in HSE06, which didn't finish soundly.", "That puts (+3/+2) 4.89 eV, (+2/+1) 4.15 eV, (+1/−1) 1.33 eV and (−1/−2) 0.68 eV below HSE06's conduction-band bottom.", "At a charge of +1, it has 8 O at 2.10 to 2.40 Å. At a charge of +2, with one unpaired electron and 77% of the atoms' spin on one Cu, it has 6 O at 1.93 to 2.28 Å. At a charge of +3, with two unpaired electrons and 59% of the atoms' spin on one Cu, it has 6 O at 1.90 to 1.96 Å. At a charge of −1, it has 5 O at 2.06 to 2.48 Å, and one O atom has moved 0.8 Å away from it. At a charge of −2, with one unpaired electron and 42% of the atoms' spin on one Hf, it has 4 O at 2.03 to 2.45 Å.", "The defect's own relaxation in DD-RSH-CAM gained 0.14 eV at +3, 0.05 eV at +2, 0.01 eV at +1, 0.03 eV at 0, 0.09 eV at −1 and 0.04 eV at −2.", "At a charge of +2 the defect can capture an electron from the conduction-band bottom, which frees 3.82 eV. Its luminescence isn't settled, since its levels aren't, so these numbers are only for information. The atoms then move, by 7.6 amu^½ Å in mass-weighted distance, and give 1.90 eV to phonons, so the emission peaks at 1.92 eV. Of that relaxation, 0.51 eV is the correction for the cell's size, mostly for the ions' polarisation beyond it. The motion and its forces are only those within the cell. By the forces that set off that motion, the phonons' mean energy is 59 meV, and so the Huang–Rhys factor is 32. That makes the band 0.79 eV wide at half its height in the cold, and 0.87 eV at 300 K. The two states' parabolas cross 0.48 eV up, which is the classical barrier to capture without light. Any error in DD-RSH-CAM's gap passes into these energies.", "At a charge of −3 at least one starting structure didn't settle, or moved atoms too far out for this cell, and is left out. Where Cu has a partly filled d or f shell, its levels are less sure, since its starting structures and spins come from semilocal functionals, and a hybrid too can misplace such a shell.", "These further numbers aren't settled. A state at a charge of −3 isn't counted, since a rearrangement reached the far half of the cell before the hybrid's own relaxation. If it is counted, then by DD-RSH-CAM's own states, at +3, +2, +1, 0, −1, −2 and −3, (−1/−3) lies 1.14 eV below the conduction-band bottom."]}, "run_times": ["HSE06 single point, with a search for lower states, in our DFT code, 2 runs (60 to 61 atoms): 285 to 418 s each on 8 vCPUs (AMD EPYC, Intel Xeon).", "HSE06 relaxation, with a search for lower states, in our DFT code, 10 runs (60 to 61 atoms): 189 to 1,492 s each on 8 vCPUs (AMD EPYC, Intel Xeon).", "HSE06 band edges of the host in our DFT code (6 atoms): 10 s on 16 vCPUs (AMD EPYC).", "HSE06 relaxation of the host's own cell in our DFT code (6 atoms): 26 s on 8 vCPUs (Intel Xeon).", "HSE06 band edges of the host in our DFT code (6 atoms): 33 s on 8 vCPUs (Intel Xeon).", "DD-RSH-CAM single point, with a search for lower states, in our DFT code, 2 runs (60 to 61 atoms): 266 to 470 s each on 8 vCPUs (AMD EPYC, Intel Xeon).", "DD-RSH-CAM relaxation, with a search for lower states, in our DFT code, 11 runs (60 to 61 atoms): 292 to 3,876 s each on 8 vCPUs (AMD EPYC, Intel Xeon).", "DD-RSH-CAM band edges of the host in our DFT code (6 atoms): 11 s on 16 vCPUs (AMD EPYC).", "DD-RSH-CAM relaxation of the host's own cell in our DFT code (6 atoms): 35 s on 8 vCPUs (AMD EPYC).", "DD-RSH-CAM band edges of the host in our DFT code (6 atoms): 24 s on 8 vCPUs (AMD EPYC)."]}